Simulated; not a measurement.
{"formula": "Cd2Zn2Te3Se", "space_group": "C2", "property": "surface energy and band edges", "of": {"face": "(1 0 1)", "termination": "Cd2Zn2Te3Se, with Cd2Zn2Te3Se at 2.19 Å beneath it as cut"}, "method": {"name": "r²SCAN+rVV10 on a slab, with HSE06 for the band edges that are marked so", "program": "dft", "known_error": "In our tests on ten faces, ionisation energies were on average 0.4 eV off in HSE06 and 0.8 in r²SCAN, and up to 1.1 and 1.7 too low (MgO), and seven faces' affinities 0.3 and 0.4 eV off on average, and up to 0.9 and 1.2; the surface energy is untested."}, "notes": ["The cut breaks 3.7 Zn–Te (2.63 to 2.64 Å), 1.9 Cd–Se (2.67 Å) and 1.9 Cd–Te (2.80 Å) bonds per nm², for the two new faces together.", "The slab is bare and stoichiometric. A learned potential (PET-OMat) chose its cut and starting positions, from which r²SCAN+rVV10 relaxed it, with its middle held. A reconstruction may have been missed.", "The remaining notes are on the crystal's structure and ground state.", "The gap in r²SCAN+rVV10 is typically 20 to 30% too narrow, by our tests.", "With spin–orbit coupling a gap in r²SCAN+rVV10 is usually too narrow, so it needn't be nearer the real one than the gap without."], "structure": {"cell": {"a": 13.68, "b": 6.223, "c": 6.215, "beta": 116.54}, "sites": [["Cd", "4c", 0.1208, 0, 0.8609], ["Zn", "4c", 0.12, 0.4766, 0.3829], ["Te", "2a", 0, 0.711, 0], ["Te", "4c", 0.2501, 0.2364, 0.2751], ["Se", "2b", 0, 0.2624, 0.5]], "relaxed_in": "r²SCAN+rVV10", "starting_structure": "a calculated one from the Open Quantum Materials Database", "slab": {"atoms": 64, "thickness_A": 17.5, "surface_cell": {"a": 6.22, "b": 17.37, "gamma": 90.0}}}, "values": {"surface_energy_J_per_m2": 0.42, "ionisation_energy_eV": 5.52, "electron_affinity_eV": 4.21, "ionisation_energy_hse06_eV": 5.77, "electron_affinity_hse06_eV": 4.0, "gap_at_face_eV": 1.31, "tensile_surface_stress_averaged_over_directions_N_per_m": 0.3, "outer_atoms_move_out_from_slab_middle_A": {"Te": 0.24, "Cd": -0.55, "Zn": -0.55, "Se": 0.09}}, "ground_state": {"method": "r²SCAN+rVV10", "program": "dft", "energy_above_hull_meV_per_atom": 23, "magnetic_order": "none"}, "notes_on_the_results": {"notes": ["The values leave out spin–orbit coupling, which takes the crystal's gap from 1.31 to 1.10 eV, and can move both band edges."]}, "run_times": {"this_property": ["The learned potential PET-OMat, first guess at the structure, which DFT may not use (8 atoms): 8 s on 4 vCPUs (Intel Xeon).", "The learned potential PET-OMat, screening and relaxations of candidate slabs, 3 runs (at most 128 atoms): from 43 s (1 face) to 4.4 min (15 faces) on 16 vCPUs, summing to 5.9 min.", "r²SCAN+rVV10 relaxation in a fixed cell, 2 runs (40 atoms, 3 k-points, cell with vacuum, 4 steps): 83 s to 2.4 min each on 4 vCPUs (Intel Xeon).", "r²SCAN+rVV10 single point, 5 runs: from 16 s (8 atoms, 54 k-points) to 1.8 min (40 atoms, 8 k-points, cell with vacuum) on 4 vCPUs, summing to 4.5 min.", "r²SCAN+rVV10 relaxation in a fixed cell, 6 runs (cell with vacuum): from 27 s (24 atoms, 9 k-points, 4 steps) to 60 s (64 atoms, 3 k-points, 5 steps) on 16 vCPUs (AMD EPYC), summing to 4.4 min.", "r²SCAN+rVV10 single point, 8 runs (cell with vacuum): from 17 s (24 atoms, 9 k-points) to 71 s (64 atoms, 8 k-points) on 16 vCPUs (AMD EPYC), summing to 5.1 min.", "r²SCAN+rVV10 single point, 4 runs (cell with vacuum): from 29 s (24 atoms, 4 k-points) to 44 s (40 atoms, 2 k-points) on 4 vCPUs (AMD EPYC), summing to 2.5 min.", "r²SCAN+rVV10 single point with band energies, 4 runs (cell with vacuum): from 74 s (40 atoms, 9 k-points, bands at 20 k-points) to 2.9 min (64 atoms, 8 k-points, bands at 14 k-points) on 16 vCPUs (AMD EPYC), summing to 8.2 min.", "r²SCAN+rVV10 single point with band energies, 2 runs (8 atoms, bands at 1 k-point): 11 s (32 k-points) and 16 s (75 k-points) on 4 vCPUs (AMD EPYC).", "HSE06 single point (8 atoms, 75 k-points): 28 s on 16 vCPUs (AMD EPYC).", "HSE06 single point, 4 runs (cell with vacuum): from 46 s (24 atoms, 4 k-points) to 82 s (40 atoms, 2 k-points) on 16 vCPUs (AMD EPYC), summing to 4.1 min.", "Together these used 8.3 vCPU-hours.", "These runs were for 4 cuts of its faces together."]}}